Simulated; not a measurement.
{"formula": "LaBi2Cu2O4Se2", "space_group": "I4/mmm", "property": "Bader charges", "method": {"name": "r²SCAN+rVV10, with Bader's analysis of the density", "program": "our DFT code", "known_error": "In our tests on over 100 crystals, our DFT code's and VASP's mean charges of an element differed by 0.01 e in the median, and by about 0.3 e at most, in perchlorates, where our DFT code's match a calculation with all the electrons."}, "notes": ["A Bader charge is not an oxidation state: in a salt it's usually smaller, and in an alloy it also counts how the atoms share the space.", "Our own script averages the atoms' charges, and gives any maximum of the density on a bond between two like atoms of a non-metal or metalloid to those atoms.", "Electrons between the atoms, as in an electride, count as an atom's unless the density has a maximum there.", "The values leave out spin–orbit coupling."], "structure": {"cell": {"a": 3.931, "c": 24.76}, "sites": [["La", "2a", 0, 0, 0], ["Bi", "4e", 0, 0, 0.3951], ["Cu", "4d", 0, 0.5, 0.25], ["O", "8g", 0, 0.5, 0.0614], ["Se", "4e", 0, 0, 0.1909]], "relaxed_in": "r²SCAN+rVV10", "starting_structure": "a calculated one from the Alexandria database"}, "values": {"mean_charges_e": {"La": 2.18, "Bi": 1.83, "Cu": 0.43, "O": -1.3, "Se": -0.76}, "mean_basin_volumes_Å3": {"La": 17.4, "Bi": 20.3, "Cu": 13.1, "O": 13.5, "Se": 26.5}}, "ground_state": {"method": "r²SCAN+rVV10", "program": "our DFT code", "energy_above_hull_meV_per_atom": 0, "magnetic_order": "none"}, "notes_on_the_results": {"notes": ["The remaining notes are on the crystal's structure and ground state.", "The ground state's Fermi level lies about 0.4 eV below a gap of about 0.4 eV, with 1 hole between them for every 11 atoms."]}, "run_times": {"this_property": ["Our DFT code, r²SCAN+rVV10 single point with Bader charges (11 atoms, 484 k-points): 32 s on 4 vCPUs (AMD EPYC)."]}}